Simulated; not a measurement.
{"material": "P6₃/mmc PtSn(10-10) on I4/mcm Fe₂B(101)", "family": "joints between two conductors", "design": {"substrate": "Fe2B", "film": "PtSn", "fit": 1}, "method": "One abrupt interface between two stoichiometric slabs in vacuum, at 0 K, with the film strained to the substrate. Indices are on the axes of each space group's standard setting. Each crystal was relaxed beforehand in r²SCAN+rVV10 in VASP. The learned potential PET-MAD ranked its faces and endings, and with D3 chose the arrangement, and but for magnetic metals and some other magnets set the film's thinning and inner displacements and each slab's far face, which DFT holds as they are. r²SCAN+rVV10 in our DFT code (PAW, 480 eV, dipole correction) relaxed up to 6 Å on each side of the interface, and the same atoms of each slab alone, for up to three pairs of endings. The values are those of the pair with the highest work of separation less the cost of its two cuts, which is the potential's less what the bare slabs gain in DFT.", "check_against_measurements": {"summary": "The works were compared with published values for 30 pairs. The 6 pairs of solid elements, whose values rest on estimated surface energies, were 0.27 J/m² off (root mean square), but the 24 of a metal on a carbide, nitride or boride, mostly measured as liquid drops and then raised by 28% (the median by which the solid metals' calculated surface energies exceed their liquids' measured surface tensions), were 1.3 J/m² too high on average, and their differences hardly beat predicting none (1.15 against 1.26 J/m²). The work functions of 41 faces, nearly all of elements, were 0.31 eV off, and 0.11 eV too low on average. Works between other compounds, and the distance, are unchecked. About a fifth of the library was added after this comparison: most of its magnets, ordered alloys and semimetals, every crystal of over 24 atoms, and those with Pr, Nd or a noble gas.", "properties": {"work of separation": {"bar": "missed, with an error in a change of 1.18 J/m², against a bar of 0.45 and 1.44 for predicting no change", "least_change_taken_as_resolved": "1.45 J/m²"}, "contact potential": {"bar": "missed, with an error in a change of 0.41 eV, against a bar of 0.30 and 0.82 for predicting no change", "least_change_taken_as_resolved": "0.45 eV"}}}, "warnings": ["Nothing tests how far the two crystals would react in time, or whether this interface could be grown. Other faces, endings or oxygen contents can give very different values."], "caution": "Some of these results are doubtful; see the notes after them.", "substrate": {"formula": "Fe2B", "space_group": "I4/mcm", "lattice_lengths_A": [5.081, 5.081, 4.226], "face": "(101)", "cells_in_the_ending": 1, "outer_planes_before_relaxing": "FeB, Fe at 0.5 Å, FeB at 1.8 Å, Fe at 2.2 Å", "on_the_relaxed_bare_face": "each element's outermost atom lies at a depth of 0.0 Å for Fe and 0.4 Å for B", "bare_work_function_eV": 4.22}, "film": {"formula": "PtSn", "space_group": "P6_3/mmc", "lattice_lengths_A": [4.128, 4.128, 5.466], "face": "(10-10)", "cells_in_the_ending": 1, "outer_planes_before_relaxing": "Sn, Pt₂ at 1.2 Å, Sn at 2.4 Å", "on_the_relaxed_bare_face": "each element's outermost atom lies at a depth of 0.0 Å for Sn and 1.1 Å for Pt", "note": "The lattice lengths are the unstrained crystal's, and the bare levels the strained film's.", "bare_work_function_eV": 4.54}, "fit": "3 cells of PtSn(10-10) on 4 of Fe₂B(101), with [1-210] along [1-1-1], in 67.2 Å² and 132 atoms; the film is strained by +1.0% and −1.8% in the plane and +0.3% along its normal", "values": {"work_of_separation_J_per_m2": 2.34, "shortest_distance_across_A": 2.18, "contact_potential_eV": 0.32}, "standard_errors": {}, "definitions": {"work_of_separation_J_per_m2": "The energy to part the interface into two relaxed slabs, with the film still strained.", "shortest_distance_across_A": "The shortest distance between an atom of the substrate and one of the film.", "contact_potential_eV": "The film's work function less the substrate's, on the bare faces that join."}, "search": ["the learned potential PET-MAD, with D3's dispersion, relaxed 32 placings, and has a work of separation of 2.79 J/m² for this one", "Fe₂B ends, before relaxing and in one cell of its face, in FeB, Fe at 0.5 Å, FeB at 1.8 Å, Fe at 2.2 Å", "PtSn ends, before relaxing and in one cell of its face, in Sn, Pt₂ at 1.2 Å, Sn at 2.4 Å", "the potential has no spin, and was given Cr in place of Fe", "in the search, ferromagnetic Fe₂B kept its bulk's structure throughout"], "other_endings": [], "bonding": "shortest distance across 2.18 Å (Pt–B, the film's atom first); contacts within 1.17 times their covalent radii and 0.7 Å of both atoms' shortest: Pt–B 1.5 per nm² at 2.18 Å, Sn–B 4.5 per nm² at 2.27–2.54 Å, Pt–Fe 14.9 per nm² at 2.58–3.07 Å, Sn–Fe 16.4 per nm² at 2.58–3.02 Å", "structure": {"cell_A": [[4.168, 0.0, 0.0], [0.116, 16.112, 0.0], [0.0, 0.0, 38.4]], "symbols": "Fe B Fe Fe B Fe Fe B Fe Fe B Fe Fe B Fe Fe B Fe Fe B Fe Fe B Fe Fe B Fe Fe B Fe Fe B Fe Fe B Fe Fe B Fe Fe B Fe Fe B Fe Fe B Fe Fe B Fe Fe B Fe Fe B Fe Fe B Fe Fe B Fe Fe B Fe Fe B Fe Fe B Fe Fe B Fe Fe B Fe Fe B Fe Fe B Fe Sn Pt Pt Sn Sn Pt Pt Sn Sn Pt Pt Sn Sn Pt Pt Sn Sn Pt Pt Sn Sn Pt Pt Sn Sn Pt Pt Sn Sn Pt Pt Sn Sn Pt Pt Sn Sn Pt Pt Sn Sn Pt Pt Sn Sn Pt Pt Sn", "substrate_atoms": 84, "positions_from_the_learned_potential_A": [[1.74, 3.48, 6.94], [1.72, 1.32, 7.21], [3.81, 1.86, 7.48], [3.81, 4.0, 8.56], [0.65, 0.5, 8.83], [1.7, 2.38, 9.1], [3.77, 1.83, 10.19], [0.65, 3.71, 10.46], [1.66, 0.21, 10.73], [1.66, 2.35, 11.81], [3.75, 2.88, 12.08], [3.73, 0.73, 12.35], [1.63, 0.18, 13.44], [2.68, 2.06, 13.71], [0.59, 2.59, 13.98], [3.69, 0.7, 15.06], [1.61, 1.24, 15.33], [2.66, 3.11, 15.6], [0.56, 2.56, 16.69], [0.54, 0.41, 16.96], [2.62, 0.94, 17.23], [2.82, 7.5, 6.94], [2.79, 5.35, 7.21], [0.71, 5.88, 7.48], [0.71, 8.03, 8.56], [1.72, 4.53, 8.83], [2.77, 6.41, 9.1], [0.67, 5.86, 10.19], [1.72, 7.73, 10.46], [2.74, 4.24, 10.73], [2.74, 6.38, 11.81], [0.65, 6.91, 12.08], [0.63, 4.76, 12.35], [2.7, 4.21, 13.44], [3.75, 6.09, 13.71], [1.66, 6.62, 13.98], [0.59, 4.73, 15.06], [2.68, 5.26, 15.33], [3.73, 7.14, 15.6], [1.63, 6.59, 16.69], [1.61, 4.44, 16.96], [3.69, 4.97, 17.23], [3.89, 11.53, 6.94], [3.87, 9.38, 7.21], [1.78, 9.91, 7.48], [1.78, 12.05, 8.56], [2.79, 8.56, 8.83], [3.84, 10.43, 9.1], [1.74, 9.88, 10.19], [2.79, 11.76, 10.46], [3.81, 8.27, 10.73], [3.81, 10.41, 11.81], [1.72, 10.94, 12.08], [1.7, 8.79, 12.35], [3.77, 8.24, 13.44], [0.65, 10.11, 13.71], [2.74, 10.65, 13.98], [1.66, 8.76, 15.06], [3.75, 9.29, 15.33], [0.63, 11.17, 15.6], [2.7, 10.62, 16.69], [2.68, 8.47, 16.96], [0.59, 9.0, 17.23], [0.79, 15.56, 6.94], [0.77, 13.41, 7.21], [2.85, 13.94, 7.48], [2.85, 16.08, 8.56], [3.87, 12.59, 8.83], [0.75, 14.46, 9.1], [2.82, 13.91, 10.19], [3.87, 15.79, 10.46], [0.71, 12.29, 10.73], [0.71, 14.43, 11.81], [2.79, 14.97, 12.08], [2.77, 12.82, 12.35], [0.67, 12.27, 13.44], [1.72, 14.14, 13.71], [3.81, 14.67, 13.98], [2.74, 12.79, 15.06], [0.65, 13.32, 15.33], [1.7, 15.2, 15.6], [3.77, 14.65, 16.69], [3.75, 12.5, 16.96], [1.66, 13.03, 17.23], [0.71, 0.06, 31.46], [2.81, 1.42, 30.4], [2.9, 14.81, 30.4], [0.81, 13.48, 29.27], [2.8, 0.06, 28.05], [0.72, 1.4, 26.87], [0.82, 14.83, 26.88], [2.9, 13.49, 25.71], [0.72, 0.06, 24.5], [2.77, 1.41, 23.27], [2.93, 14.86, 23.16], [0.86, 13.46, 22.18], [2.7, 0.25, 20.71], [0.52, 1.43, 19.28], [1.56, 15.19, 18.47], [3.51, 13.61, 19.19], [0.79, 10.8, 31.46], [2.88, 12.16, 30.4], [2.86, 9.44, 30.4], [0.77, 8.11, 29.27], [2.88, 10.8, 28.05], [0.8, 12.14, 26.87], [0.78, 9.46, 26.88], [2.86, 8.11, 25.71], [0.79, 10.8, 24.5], [2.91, 12.16, 23.39], [2.86, 9.46, 23.4], [0.78, 8.12, 22.23], [3.14, 10.82, 21.09], [1.35, 12.19, 19.82], [0.91, 9.52, 19.95], [2.93, 8.18, 19.12], [0.75, 5.43, 31.46], [2.85, 6.79, 30.4], [2.83, 4.07, 30.4], [0.73, 2.74, 29.27], [2.84, 5.43, 28.05], [0.76, 6.77, 26.87], [0.75, 4.09, 26.88], [2.82, 2.74, 25.71], [0.75, 5.43, 24.5], [2.84, 6.77, 23.31], [2.82, 4.08, 23.34], [0.7, 2.68, 22.08], [2.61, 5.5, 20.96], [0.81, 6.64, 19.13], [0.47, 4.16, 19.9], [2.58, 3.07, 18.68]], "relaxed_positions_A": [[1.74, 3.48, 6.94], [1.72, 1.32, 7.21], [3.81, 1.86, 7.48], [3.81, 4.0, 8.56], [0.65, 0.5, 8.83], [1.7, 2.38, 9.1], [3.77, 1.83, 10.19], [0.65, 3.71, 10.46], [1.66, 0.21, 10.73], [1.66, 2.35, 11.81], [3.75, 2.88, 12.08], [3.74, 0.72, 12.35], [1.64, 0.22, 13.48], [2.75, 2.1, 13.66], [0.65, 2.58, 14.02], [3.66, 0.72, 15.07], [1.55, 1.17, 15.47], [2.69, 3.07, 15.67], [0.62, 2.57, 16.81], [0.6, 0.4, 16.92], [2.73, 0.85, 17.27], [2.82, 7.5, 6.94], [2.79, 5.35, 7.21], [0.71, 5.88, 7.48], [0.71, 8.03, 8.56], [1.72, 4.53, 8.83], [2.77, 6.41, 9.1], [0.67, 5.86, 10.19], [1.72, 7.73, 10.46], [2.74, 4.24, 10.73], [2.74, 6.38, 11.81], [0.65, 6.91, 12.08], [0.65, 4.74, 12.35], [2.72, 4.23, 13.48], [3.81, 6.11, 13.64], [1.71, 6.6, 13.99], [0.57, 4.73, 15.05], [2.67, 5.24, 15.42], [3.79, 7.1, 15.56], [1.7, 6.62, 16.78], [1.69, 4.56, 16.81], [3.87, 5.22, 17.32], [3.89, 11.53, 6.94], [3.87, 9.38, 7.21], [1.78, 9.91, 7.48], [1.78, 12.05, 8.56], [2.79, 8.56, 8.83], [3.84, 10.43, 9.1], [1.74, 9.88, 10.19], [2.79, 11.76, 10.46], [3.81, 8.27, 10.73], [3.81, 10.41, 11.81], [1.72, 10.94, 12.08], [1.71, 8.78, 12.34], [3.78, 8.25, 13.41], [0.66, 10.14, 13.66], [2.74, 10.66, 13.97], [1.62, 8.76, 14.97], [3.73, 9.28, 15.31], [0.62, 11.12, 15.59], [2.69, 10.6, 16.77], [2.77, 8.53, 16.63], [0.7, 9.0, 17.15], [0.79, 15.56, 6.94], [0.77, 13.41, 7.21], [2.85, 13.94, 7.48], [2.85, 16.08, 8.56], [3.87, 12.59, 8.83], [0.75, 14.46, 9.1], [2.82, 13.91, 10.19], [3.87, 15.79, 10.46], [0.71, 12.29, 10.73], [0.71, 14.43, 11.81], [2.79, 14.97, 12.08], [2.77, 12.81, 12.34], [0.66, 12.29, 13.43], [1.76, 14.19, 13.64], [3.82, 14.67, 13.99], [2.63, 12.79, 15.02], [0.54, 13.27, 15.37], [1.67, 15.12, 15.6], [3.71, 14.66, 16.64], [3.68, 12.51, 16.75], [1.56, 12.8, 17.22], [0.72, 0.07, 31.43], [2.81, 1.44, 30.37], [2.91, 14.83, 30.37], [0.82, 13.5, 29.24], [2.81, 0.08, 28.02], [0.73, 1.42, 26.85], [0.83, 14.84, 26.85], [2.9, 13.5, 25.68], [0.72, 0.07, 24.47], [2.77, 1.43, 23.27], [2.93, 14.88, 23.19], [0.84, 13.51, 22.2], [2.68, 0.17, 20.75], [0.57, 1.43, 19.52], [1.44, 15.17, 18.47], [3.43, 13.56, 19.03], [0.8, 10.82, 31.43], [2.89, 12.18, 30.37], [2.87, 9.46, 30.37], [0.78, 8.13, 29.24], [2.88, 10.82, 28.02], [0.8, 12.16, 26.85], [0.79, 9.47, 26.85], [2.86, 8.13, 25.68], [0.8, 10.81, 24.47], [2.89, 12.16, 23.37], [2.88, 9.47, 23.32], [0.79, 8.1, 22.09], [3.12, 10.84, 21.01], [1.28, 12.29, 19.88], [0.9, 9.59, 19.83], [2.9, 8.25, 18.88], [0.76, 5.44, 31.43], [2.85, 6.81, 30.37], [2.83, 4.09, 30.37], [0.74, 2.76, 29.24], [2.84, 5.45, 28.02], [0.77, 6.79, 26.85], [0.75, 4.1, 26.85], [2.82, 2.76, 25.68], [0.76, 5.44, 24.47], [2.85, 6.79, 23.3], [2.83, 4.1, 23.27], [0.7, 2.69, 22.04], [2.77, 5.52, 20.91], [0.78, 6.79, 19.51], [0.62, 4.17, 19.81], [2.7, 3.06, 18.6]], "largest_force_eV_per_A": 0.05}, "notes_on_the_results": {"warnings": ["The joined cell has rearranged, moving an atom of Pt in PtSn by 1.4 Å, and another search could end elsewhere."]}, "run_times": ["structure search with the learned potential PET-MAD and D3 (132 atoms): 192 s on 16 vCPUs (Intel Xeon).", "r²SCAN+rVV10 relaxation of a slab in our DFT code, 3 runs (48 to 132 atoms): 86 to 1,951 s each on 16 vCPUs (Intel Xeon).", "r²SCAN+rVV10 single point of a slab in our DFT code (132 atoms): 303 s on 60 vCPUs (Intel Xeon).", "r²SCAN+rVV10 single point of a slab in our DFT code, 2 runs (48 to 84 atoms): 77 to 162 s each on 16 vCPUs (AMD EPYC, Intel Xeon)."]}